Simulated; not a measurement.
{"formula": "Mg5Cu6Zn", "space_group": "Immm", "property": "relaxed structure and formation energy", "method": {"name": "r²SCAN", "program": "dft", "known_error": "On alloys and other crystals with few anions or none in our tests, it missed measured formation enthalpies by 0.05 eV per atom and volumes by 1.5% on average. Its competing phases and elements may have used any of our builds. Put on one zero, their energies agreed within 0.13 meV per atom in nine of ten, but about one magnetic run in fifty ended in another state."}, "notes": ["A learned potential took the relaxation's first steps, and DFT finished it. No distortion of lower symmetry was looked for, except any that an order of spins or orbitals brings, so the crystal may be unstable against one.", "The hull is built from a list of measured and predicted phases of these elements, in the same method. Most of those were relaxed by a learned potential and then loosely by DFT, which in a few left the potential's cell as it was.", "In our tests the cohesive energies of 22 transition metals missed by 0.4 eV per atom on average, and a compound carries its elements' errors in proportion.", "The states at the Fermi level are averaged over about 0.1 eV.", "A label such as Mg1 counts that element's sites, in the structure's order.", "The formation energy is relative to hcp Mg, fcc Cu and hcp Zn.", "Our list of phases has no other structure of this formula, so none was compared."], "values": {"formation_energy_eV_per_atom": -0.069, "energy_above_hull_meV_per_atom": 73, "cohesive_energy_eV_per_atom": 2.85, "band_gap_eV": 0.0, "states_at_fermi_level_per_eV_per_atom": 0.26, "unenhanced_sommerfeld_coefficient_mJ_per_K2_per_mol_of_atoms": 0.61, "density_g_per_cm3": 5.35, "volume_Å3_per_atom": 14.68, "magnetic_order": "none", "dimensions_of_bonding": 3, "is_polar": false, "nearest_neighbours_Å": {"Cu–Zn": 2.51, "Mg–Cu": 2.63}, "neighbours": {"Mg1": "8 Cu (4 at 2.63 and 4 at 2.78 Å), 4 Mg at 3.06 Å and 2 Zn at 3.08 Å", "Mg2": "8 Cu (4 at 2.63, 2 at 2.68 and 2 at 2.73 Å) and 4 Mg (2 at 3.03 and 2 at 3.08 Å)", "Mg3": "8 Cu (4 at 2.73, 2 at 2.74 and 2 at 2.75 Å) and 6 Mg (2 at 3.03, 2 at 3.06 and 2 at 3.08 Å)", "Cu1": "2 Zn at 2.58 Å, 6 Mg (2 at 2.68, 2 at 2.74 and 2 at 2.78 Å) and 5 Cu (1 at 2.74 and 4 at 3.00 Å)", "Cu2": "1 Zn at 2.51 Å, 7 Mg (3 at 2.63, 3 at 2.73 and 1 at 2.75 Å) and 3 Cu (1 at 2.88 and 2 at 3.00 Å)", "Zn": "8 Cu (4 at 2.51 and 4 at 2.58 Å) [cube]"}, "lowest_mixture_of_other_formulas": [{"formula": "Mg2Cu3Zn", "space_group": "P6_3/mmc", "share_of_atoms": 0.5, "formation_energy_eV_per_atom": -0.173, "structure_is_from": "Alexandria"}, {"formula": "MgCu2", "space_group": "Fd-3m", "share_of_atoms": 0.25, "formation_energy_eV_per_atom": -0.126, "structure_is_from": "the Materials Project"}, {"formula": "Mg2Cu", "space_group": "Fddd", "share_of_atoms": 0.25, "formation_energy_eV_per_atom": -0.095, "structure_is_from": "the Materials Project"}], "energy_above_that_mixture_meV_per_atom": 73}, "structure": {"cell": {"a": 4.373, "b": 6.154, "c": 13.096}, "sites": [["Mg", "2a", 0, 0, 0], ["Mg", "4i", 0, 0, 0.3239], ["Mg", "4j", 0.5, 0, 0.1639], ["Cu", "4h", 0, 0.2223, 0.5], ["Cu", "8l", 0, 0.2662, 0.1572], ["Zn", "2d", 0.5, 0, 0.5]], "relaxed_in": "r²SCAN", "before_relaxation": {"source": "a calculated one from the Alexandria database", "space_group": "Immm", "cell": {"a": 4.443, "b": 6.16, "c": 13.287}, "sites": [["Mg", "2a", 0, 0, 0], ["Mg", "4i", 0, 0, 0.3246], ["Mg", "4j", 0.5, 0, 0.1641], ["Cu", "4h", 0, 0.2257, 0.5], ["Cu", "8l", 0, 0.2647, 0.1588], ["Zn", "2d", 0.5, 0, 0.5]]}}, "notes_on_the_results": {"notes": ["No lower state came from starting with parallel spins."]}, "run_times": {"relaxation_and_ground_state": ["The learned potential PET-MAD, first guess at the structure, which DFT may not use (12 atoms): 11 s on 4 vCPUs (AMD EPYC).", "r²SCAN single point, 5 runs (12 atoms): from 9 s (200 k-points, light settings) to 21 s (480 k-points) on 4 vCPUs (AMD EPYC), summing to 76 s.", "r²SCAN relaxation, 2 runs (12 atoms, 4 steps): 10 s (240 k-points) and 33 s (480 k-points) on 16 vCPUs.", "r²SCAN single point with band energies (12 atoms, 243 k-points, bands at 220 k-points): 17 s on 16 vCPUs (Intel Xeon).", "Together these used 22 vCPU-minutes."]}}